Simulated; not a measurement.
{"formula": "GaAl3N4", "space_group": "Pmn2_1", "property": "surface energy and band edges", "of": {"face": "(1 1 0)", "termination": "GaN, with AlN at 0.34 Å beneath it as cut"}, "method": {"name": "r²SCAN on a slab, with HSE06 for the band edges that are marked so", "program": "dft", "known_error": "In our tests on ten faces, ionisation energies were on average 0.4 eV off in HSE06 and 0.8 in r²SCAN, and up to 1.1 and 1.7 too low (MgO), and seven faces' affinities 0.3 and 0.4 eV off on average, and up to 0.9 and 1.2; the surface energy is untested."}, "notes": ["The band edges are the crystal's own, and leave out the face's states in the gap.", "The cut breaks 9.6 Al–N (1.89 Å) and 4.8 Ga–N (1.95 Å) bonds per nm², for the two new faces together.", "The slab is bare and stoichiometric. A learned potential (PET-OMat) chose its cut and starting positions, from which r²SCAN relaxed it, with its middle held. A reconstruction may have been missed.", "The remaining notes are on the crystal's structure and ground state.", "The gap in r²SCAN is typically 20 to 30% too narrow, by our tests."], "structure": {"cell": {"a": 6.248, "b": 5.41, "c": 5.039}, "sites": [["Ga", "2a", 0, 0.1661, 0], ["Al", "2a", 0, 0.8314, 0.4996], ["Al", "4b", 0.2499, 0.3339, 0.4995], ["N", "2a", 0, 0.1651, 0.3899], ["N", "2a", 0, 0.8248, 0.876], ["N", "4b", 0.2444, 0.6631, 0.3758]], "relaxed_in": "r²SCAN", "starting_structure": "a calculated one from the Alexandria database", "slab": {"atoms": 80, "thickness_A": 20.4, "surface_cell": {"a": 5.04, "b": 8.26, "gamma": 90.0}}}, "values": {"surface_energy_J_per_m2": 2.35, "ionisation_energy_eV": 6.24, "electron_affinity_eV": 2.05, "ionisation_energy_hse06_eV": 6.71, "electron_affinity_hse06_eV": 1.74, "gap_at_face_eV": 3.31, "filled_surface_states_above_valence_top_eV": 0.22, "empty_surface_states_below_conduction_bottom_eV": 0.65, "tensile_surface_stress_averaged_over_directions_N_per_m": -1.1, "outer_atoms_move_out_from_slab_middle_A": {"N": -0.02, "Ga": -0.21}}, "ground_state": {"method": "r²SCAN", "program": "dft", "energy_above_hull_meV_per_atom": 2, "magnetic_order": "none"}, "run_times": {"this_property": ["The learned potential PET-OMat, first guess at the structure, which DFT may not use (16 atoms): 9 s on 4 vCPUs (Intel Xeon).", "The learned potential PET-OMat, screening and relaxations of candidate slabs, 3 runs (at most 128 atoms): from 25 s (1 face) to 4.5 min (13 faces) on 16 vCPUs (Intel Xeon), summing to 6.0 min.", "r²SCAN relaxation in a fixed cell, 6 runs (cell with vacuum): from 13 s (32 atoms, 12 k-points, 5 steps) to 27 s (80 atoms, 8 k-points, 4 steps) on 16 vCPUs (AMD EPYC), summing to 2.1 min.", "r²SCAN single point, 8 runs: from 10 s (16 atoms, 4×4×4 k-mesh) to 53 s (48 atoms, 16 k-points, cell with vacuum) on 4 vCPUs (AMD EPYC), summing to 2.9 min.", "r²SCAN single point, 5 runs (cell with vacuum): from 12 s (32 atoms, 16 k-points) to 31 s (80 atoms, 12 k-points) on 16 vCPUs (AMD EPYC), summing to 99 s.", "r²SCAN single point with band energies, 3 runs (cell with vacuum): from 57 s (48 atoms, 16 k-points, bands at 22 k-points) to 63 s (80 atoms, 12 k-points, bands at 22 k-points) on 16 vCPUs (AMD EPYC), summing to 3.0 min.", "r²SCAN single point with band energies, 2 runs (16 atoms, bands at 1 k-point): 7 s (36 k-points) and 9 s (54 k-points) on 4 vCPUs (AMD EPYC).", "HSE06 single point (16 atoms, 36 k-points): 12 s on 16 vCPUs (AMD EPYC).", "HSE06 single point, 3 runs (cell with vacuum): from 84 s (32 atoms, 6 k-points) to 4.7 min (48 atoms, 6 k-points) on 16 vCPUs (AMD EPYC), summing to 9.2 min.", "Together these used 6.2 vCPU-hours.", "These runs were for 3 cuts of its faces together."]}}